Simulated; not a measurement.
{"formula": "CaMgGe", "space_group": "Pnma", "property": "point defect", "of": {"defect": "La on Ca's site"}, "method": {"name": "HSE06 supercell at one k-point, with the atoms held where r²SCAN left them after a search in PBEsol, and corrected for its size", "program": "VASP 6.6.1, with our DFT code for the band gap and the permittivities, and pydefect 0.10.1 for the correction", "known_error": "Twenty donors' levels were 0.13 eV from measured ones on average, but the eight deeper than 0.1 eV were 0.3 off and the worst 1.2."}, "notes": ["Charges from +1 to −1 were calculated, in a supercell of 48 atoms whose images lie 11.2 Å apart. There, at one mean-value k-point, away from Γ, VASP relaxed eight defect structures with PBEsol, and then, with r²SCAN, the best at each charge that the defect held. A relaxation stops, often at its first step in the second functional, once it is predicted to gain under 4 meV more in the first or 8 meV in the second, and that gain is counted. One that runs out of steps may have up to 50 meV left. The size correction (after Kumagai and Oba) uses a static permittivity of 24 to 28 by axis, from our DFT code's perturbation theory with r²SCAN. That functional gives this crystal a direct gap of only 0.28 eV, so the permittivity is a rough one, from a coarse k-mesh that avoids the points of high symmetry.", "Only the nearest neighbours are listed, so longer bonds may be left out.", "A shallow level's depth isn't the hybrid's own, since the model takes its mass and permittivity from the study in r²SCAN."], "caution": "Some of these results are doubtful; see the notes after them.", "values": {"host_band_gap_eV": 0.29, "stable_charges": [1, 0], "further_charges_may_be_stable": true, "transition_levels": [{"charges": "+1/0", "above_valence_band_eV": 0.28, "below_conduction_band_eV": 0.01, "kind": "shallow donor"}]}, "structure": {"cell": {"a": 7.5, "b": 4.439, "c": 8.33}, "sites": [["Ca", "4c", 0.0197, 0.25, 0.1805], ["Mg", "4c", 0.1428, 0.25, 0.5634], ["Ge", "4c", 0.2691, 0.25, 0.8856]], "relaxed_in": "r²SCAN", "starting_structure": "a calculated one from the Materials Project"}, "ground_state": {"method": "r²SCAN", "program": "our DFT code", "energy_above_hull_meV_per_atom": 0, "magnetic_order": "none"}, "notes_on_the_results": {"notes": ["VASP then ran HSE06 on two of the defect's structures and on the perfect cell, with the atoms held. Those are the states that were stable in r²SCAN or might become so, and the hybrid hasn't tested any other charge. The valence-band top is the perfect cell's highest level, moved by r²SCAN's step from its k-point to the true top, and the gap of 0.3 eV is HSE06's by our DFT code.", "As the Fermi level rises through the gap, the defect's charge goes from +1 to 0. (+1/0) is shallow: no deeper state of its electron was found, and a hydrogen-like model with a calculated band mass of 0.6 free-electron masses binds it by roughly 0.012 eV. No negative state was found to be stable in the gap.", "Counting from the valence-band top, the study from r²SCAN's energies, in the same gap, has (+1/0) shallow, about 0.012 eV from the conduction-band bottom by a hydrogen-like model.", "At a charge of +1, it has 5 Ge at 3.07 to 3.20 Å, 6 Mg at 3.34 to 3.56 Å and 2 Ca at 3.77 to 3.81 Å, where Ca had 5 Ge at 3.09 to 3.22 Å, 6 Mg at 3.31 to 3.50 Å and 2 Ca at 3.75 Å.", "Where La has a partly filled d or f shell, its levels are less sure, since its structures and spins are r²SCAN's, and a hybrid too can misplace such a shell. At a charge of −1 the extra electrons spread widely from each of the search's usual starting structures that settled in PBEsol, whose conduction band lies too low. So four distorted starting structures were relaxed again at a k-point where that band lies 0.24 eV higher. None gave a settled structure with those electrons localised in the gap. A DX centre isn't ruled out.", "The remaining notes are on the crystal's structure and ground state.", "Learned potentials relaxed some other structures of this formula and put them higher, and DFT didn't calculate them, so one may still be lower.", "In r²SCAN, a gap as narrow as this crystal's is often half the real one, or less."]}, "run_times": {"this_property": ["Our DFT code, r²SCAN single point (12 atoms, 45 k-points): 7 s on 4 vCPUs (AMD EPYC).", "Our DFT code, HSE06 single point with band energies, 2 runs (12 atoms, 54 k-points, bands at 4 k-points): 96 s to 2.0 min each on 16 vCPUs (AMD EPYC).", "Our DFT code, r²SCAN single point with band energies (12 atoms, 72 k-points, bands at 4 k-points): 12 s on 4 vCPUs (AMD EPYC).", "Our DFT code, r²SCAN DFPT permittivity and Born charges with their ground state (12 atoms, 45 k-points): 3.3 min on 16 vCPUs (AMD EPYC).", "Our DFT code, r²SCAN DFPT Γ-point phonons with their ground state (12 atoms, 45 k-points): 9.2 min on 16 vCPUs (AMD EPYC).", "pydefect, finite-size charge corrections, 8 runs: 1 to 3 s each on 4 vCPUs, summing to 16 s.", "Its runs, timed or not, include those on the perfect crystal, and the semilocal search for the defect's structures."]}}